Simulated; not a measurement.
{"formula": "Co3O4", "space_group": "Fd-3m", "property": "the optical frequencies, with the atoms that move in each", "method": {"name": "lattice dynamics at Γ, starting from the crystal as relaxed in r²SCAN+rVV10", "program": "our DFT code", "run_in": "r²SCAN+rVV10", "as_run": ["Our DFT code calculated the vibrations at Γ from displacements in r²SCAN+rVV10, for the relaxed crystal, in its magnetic order and averaged over that order's domains."], "in_general": "The harmonic frequencies at the zone centre of the primitive cell are calculated in the ground state's own method and magnetic order, for a metal or an insulator. They leave out the longitudinal shift, anharmonicity and the rest of the zone, so they can't show that a crystal is stable. Against 15 or more crystals' measurements, r²SCAN's and HSE06's highest frequency was typically 2 or 3% off, more if soft. Our DFT code gives the force constants, or VASP the forces on displaced atoms, from which our own scripts take them. The scripts impose the crystal's symmetry and the acoustic sum rule, and find the modes."}, "notes": ["Our DFT code calculated the vibrations at Γ from displacements in r²SCAN+rVV10, for the relaxed crystal, in its magnetic order and averaged over that order's domains."], "structure": {"origin_choice": 2, "cell": {"a": 8.023}, "sites": [["Co", "8a", 0.125, 0.125, 0.125], ["Co", "16d", 0.5, 0.5, 0.5], ["O", "32e", 0.2632, 0.2632, 0.2632]], "relaxed_in": "r²SCAN+rVV10", "starting_structure": "a measured one from the Crystallography Open Database"}, "values": {"lowest_optical_vibration_at_Γ_in_cm⁻¹": 199, "highest_vibration_at_Γ_without_the_longitudinal_shift_in_cm⁻¹": 694}, "notes_on_the_results": {"notes": ["Optical vibrations at Γ in cm⁻¹, each with the element that has the largest share of its kinetic energy: 199 (×3, 92% Co), 225 (×3, 88% Co), 240 (×3, 78% Co), 368 (×2, 97% Co), 398 (×3, 94% Co), 465 (×3, 100% O), 482 (100% Co), 496 (×2, 100% O), 532 (×3, 78% O), 533 (×3, 96% O), 536 (×2, 97% O), 573 (×3, 68% O), 626 (×3, 96% O), 661 (×3, 87% O), 685 (100% O), 694 (100% O). In a polar crystal these are the transverse frequencies.", "Each element's frequency in cm⁻¹, if one of its atoms moved in every primitive cell, all in step, with the other atoms held, as a root mean square over sites and directions: Co 341 and O 547. The root mean square of all the frequencies at Γ, with the three acoustic ones as zero, is 470 cm⁻¹."]}, "run_times": {"this_calculation": ["Our DFT code, r²SCAN+rVV10 finite-difference Γ-point phonons with their ground state (28 atoms, 108 k-points, spin-polarised): 90 min on 16 vCPUs (Intel Xeon)."]}}